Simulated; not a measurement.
{"formula": "Ba2In5Ga3", "space_group": "P-4m2", "property": "relaxed structure and formation energy", "method": {"name": "r²SCAN", "program": "dft", "known_error": "On alloys and other crystals with few anions or none in our tests, it missed measured formation enthalpies by 0.05 eV per atom and volumes by 1.5% on average. Its competing phases and elements may have used any of our builds. Put on one zero, their energies agreed within 0.13 meV per atom in nine of ten, but about one magnetic run in fifty ended in another state."}, "notes": ["A learned potential took the relaxation's first steps, and DFT finished it. No distortion of lower symmetry was looked for, except any that an order of spins or orbitals brings, so the crystal may be unstable against one.", "The hull is built from a list of measured and predicted phases of these elements, in the same method. Most of those were relaxed by a learned potential and then loosely by DFT, which in a few left the potential's cell as it was.", "The states at the Fermi level are averaged over about 0.1 eV.", "A label such as In1 counts that element's sites, in the structure's order.", "The formation energy is relative to bcc Ba, tetragonal In and α-Ga.", "Our list of phases has no other structure of this formula, so none was compared."], "structure": {"cell": {"a": 4.838, "c": 11.608}, "sites": [["Ba", "2g", 0, 0.5, 0.2662], ["In", "1a", 0, 0, 0], ["In", "1b", 0.5, 0.5, 0], ["In", "1c", 0.5, 0.5, 0.5], ["In", "2g", 0, 0.5, 0.8509], ["Ga", "1d", 0, 0, 0.5], ["Ga", "2g", 0, 0.5, 0.6176]], "relaxed_in": "r²SCAN", "before_relaxation": {"source": "a calculated one from the Alexandria database", "space_group": "P-4m2", "cell": {"a": 4.903, "c": 11.697}, "sites": [["Ba", "2g", 0, 0.5, 0.2652], ["In", "1a", 0, 0, 0], ["In", "1b", 0.5, 0.5, 0], ["In", "1c", 0.5, 0.5, 0.5], ["In", "2g", 0, 0.5, 0.8512], ["Ga", "1d", 0, 0, 0.5], ["Ga", "2g", 0, 0.5, 0.6166]]}}, "values": {"formation_energy_eV_per_atom": -0.491, "energy_above_hull_meV_per_atom": 20, "cohesive_energy_eV_per_atom": 2.95, "band_gap_eV": 0.0, "states_at_fermi_level_per_eV_per_atom": 0.22, "unenhanced_sommerfeld_coefficient_mJ_per_K2_per_mol_of_atoms": 0.51, "density_g_per_cm3": 6.47, "volume_Å3_per_atom": 27.17, "magnetic_order": "none", "dimensions_of_bonding": 3, "is_polar": false, "nearest_neighbours_Å": {"In–Ga": 2.71, "Ga–Ga": 2.78, "In–In": 2.97, "Ba–In": 3.64}, "neighbours": {"Ba": "10 In (2 at 3.64, 4 at 3.68 and 4 at 3.92 Å) and 6 Ga (2 at 3.64 and 4 at 3.68 Å)", "In1 and In2": "8 In (4 at 2.97 and 4 at 3.42 Å) and 4 Ba at 3.92 Å [distorted cuboctahedron]", "In3": "8 Ga (4 at 2.78 and 4 at 3.42 Å) and 4 Ba at 3.64 Å", "In4": "1 Ga at 2.71 Å, 4 In at 2.97 Å and 4 Ba at 3.68 Å", "Ga1": "4 Ga at 2.78 Å, 4 In at 3.42 Å and 4 Ba at 3.64 Å", "Ga2": "3 In (1 at 2.71 and 2 at 2.78 Å), 2 Ga at 2.78 Å and 4 Ba at 3.68 Å"}, "lowest_mixture_of_other_formulas": [{"formula": "BaIn4", "space_group": "I4/mmm", "share_of_atoms": 0.625, "formation_energy_eV_per_atom": -0.513, "structure_is_from": "the Materials Project"}, {"formula": "BaGa4", "space_group": "I4/mmm", "share_of_atoms": 0.375, "formation_energy_eV_per_atom": -0.509, "structure_is_from": "the Materials Project"}], "energy_above_that_mixture_meV_per_atom": 20}, "notes_on_the_results": {"notes": ["The relaxed crystal is itself among the listed phases, one from Alexandria.", "No moments survive from a start with parallel spins.", "Its electrons could fill whole bands, but these overlap the next by at least 0.77 eV."]}, "run_times": {"relaxation_and_ground_state": ["The learned potential PET-MAD, first guess at the structure, which DFT may not use (10 atoms): 11 s on 4 vCPUs (AMD EPYC).", "r²SCAN single point, 4 runs (10 atoms): from 13 s (150 k-points, light settings) to 24 s (300 k-points) on 4 vCPUs (AMD EPYC), summing to 74 s.", "r²SCAN relaxation, 2 runs (10 atoms): 13 s (144 k-points, 6 steps) and 16 s (300 k-points, 5 steps) on 16 vCPUs (AMD EPYC).", "r²SCAN single point with band energies (10 atoms, 192 k-points, bands at 104 k-points): 17 s on 16 vCPUs (AMD EPYC).", "Together these used 18 vCPU-minutes."]}}